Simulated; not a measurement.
{"step": "Al(acac)Cl* → AlCl* + acac*", "abbreviations": {"acac": "acetylacetonate, C5H7O2"}, "face": "θ-CuAl₂(101)", "about": "Part of a network of reactions for the thermal atomic layer deposition of CuAl2 on itself. The slab was cut from the crystal at rev-vdW-DF2's lattice (a = 6.044, c = 4.870 Å), and is 6.3 Å thick, with its lowest 42% of atoms held and Al and Cu outermost. In rev-vdW-DF2 its surface energy is 20% above that of the lowest face that was tried, (001), at chemical potentials midway between those of the film's equilibria with its two neighbouring solids. In rev-vdW-DF2's tests of this slab with Cl, CO and an adatom, a finer k-mesh than the energies' moved an energy of adsorption by up to 0.03 eV (2.5%), a wider cell (where the site was the same) by 0.01 eV (1.1%), and more held layers by 0.11 eV (10.4%), where the percentages are of those energies' mean size. By rev-vdW-DF2's static energies this ending would take up more Al even at the film's Al-poor limit, so a lone fragment here binds to a face that would probably be partly covered. The film is taken to be this form of the crystal, though it may grow in another, or be amorphous.", "method": "Plane-wave PAW DFT in our DFT code. rev-vdW-DF2 made the structures and vibrations, from starts that learned potentials proposed, and r²SCAN+rVV10, optB88-vdW and RPBE are single points on those structures. optB88-vdW is close kin to rev-vdW-DF2, so their agreement shows little, and RPBE has no dispersion, so it binds large fragments too weakly. A star marks what is adsorbed. Each fragment is alone in its cell on a clean face, where a film that grows is crowded and rough. Energies are electronic, with no zero-point energy unless they say so. The slab is Al48Cu24, with its lowest 30 atoms held, in a cell of 1.41 nm² by 25 Å, with a dipole correction. Its k-mesh is 2×2 shifted for structures and 3×3 shifted for energies, which are extrapolated from a Gaussian smearing of 0.2 eV. Each energy had a search for lower electronic states. rev-vdW-DF2's also tested for a magnet, and the other methods have spin only where it found one. Wavenumbers are with the slab held still, so by the reduced mass the stretch of a bond to one of its atoms is too low, by up to about half where that atom is much the lighter. Reactants and products are each at their lowest found, and apart, from runs that aren't among those timed here. Atoms count as bonded within 1.22 times the sum of their covalent radii plus 0.1 Å, and hollows of different stacking aren't told apart.", "search": "The learned potential PET-MAD began 32 scans, and refined the lowest, which it also tried at 24 other places. Another learned potential climbed from 32 copies of the lowest tops. DFT tried 3 of the lowest paths, and a lower one may exist. Moves between sites and conformers are taken to be faster than the step. One calculator jumped between all these structures, which is the likely cause of any warning on its trajectory's energy.", "known_errors": ["Against 15 barriers of small molecules on Ru, Rh, Ir and NiAl, derived from measurements (three are those of functionals that match molecular beams, one of them RPBE), the mean absolute error was 0.41 eV (46% of the mean size) in rev-vdW-DF2, 0.50 (55%) in r²SCAN+rVV10, 0.35 (39%) in optB88-vdW and 0.16 (18%) in RPBE. On average rev-vdW-DF2 put the 7 from the gas 0.56 eV (77%) too low, the 5 splittings on the surface 0.29 eV (31%) too low and the 3 recombinations 0.28 eV (22%) too high. In rev-vdW-DF2, 29 differences between them of over 0.2 eV (0.87 on average) were 58% off, and 86% had the right sign. So rev-vdW-DF2 missed our pass mark (0.2 eV and 25%, with differences under 50% off and 85% right in sign). RPBE met it. Trends between faces are barely tested. No measured case had a halogen, a precursor or a large ligand, or was on Mo or a silicide.", "In all 26 whole reactions that were checked against tabulated enthalpies (of metal halides, carbonyls and RuO₄), all four methods put the way from the gaseous precursor to the film too far uphill, by a mean 1.6 to 1.9 eV a molecule (47% to 57% of the mean size). Their spread doesn't show this error, and how it's shared among the steps is unknown.", "A random 162 steps were searched again on PET-MAD alone, about three times as hard and from another seed. In rev-vdW-DF2 its top was over 0.1 eV lower (about 14% of a typical barrier) in 24, and that much higher in 11. Only 10 of the lower ones were converged saddles that lead to the products, and those were at most 0.5 eV lower.", "As a test of the program alone, VASP made r²SCAN+rVV10 single points on the same structures for 1099 steps of smaller fragments without spin. Its barriers differed from our DFT code's by a mean 0.004 eV (0.6% of their mean size), and by at most 0.03."], "outcome": "The top is a saddle that was converged on DFT's forces, with a negative curvature along its mode. DFT relaxations from its two sides gave the structures before and after it. Those could stop at 0.05 eV/Å, so either may be a shelf and no true minimum. It's the highest point of a path of several stages, not all of which DFT followed.", "top_above_the_reactants_eV": {"rev-vdW-DF2": 1.17, "r²SCAN+rVV10": 1.28, "optB88-vdW": 1.27, "RPBE": 0.67, "range": "0.61 eV, 56% of their mean size (0.11 eV without RPBE)"}, "reaction_energy_eV": {"rev-vdW-DF2": 0.76, "r²SCAN+rVV10": 0.79, "optB88-vdW": 0.88, "RPBE": 0.14, "range": "0.74 eV, 115% of their mean size (0.12 eV without RPBE)", "signs": "agree"}, "rates": {"about": "By transition-state theory, at kT/h over the highest in free energy of the top and the two sides, with no tunnelling, diffusion or count of equivalent paths. Where two fragments meet, a constant is per site, and is to be multiplied by both coverages. The adsorbate's atoms vibrate harmonically on a rigid slab, with imaginary modes and those under 50 cm⁻¹ raised to that, which understates the entropy of what is loosely bound.", "°C": [200, 300, 400], "forward": {"rev-vdW-DF2_zero_point_change_to_the_top_eV": -0.04, "rev-vdW-DF2_prefactor_over_the_top_at_300_°C_per_s": "3.4e+14", "log10_rate_constant_per_s": {"rev-vdW-DF2": [2.4, 4.6, 6.1], "r²SCAN+rVV10": [1.1, 3.6, 5.3], "optB88-vdW": [1.3, 3.7, 5.4], "RPBE": [7.7, 9.0, 9.9], "range": [6.6, 5.4, 4.6], "range_without_RPBE": [1.3, 1.0, 0.8]}}, "backward": {"rev-vdW-DF2_zero_point_change_to_the_top_eV": -0.02, "rev-vdW-DF2_prefactor_over_the_top_at_300_°C_per_s": "2.2e+12", "log10_rate_constant_per_s": {"rev-vdW-DF2": [8.2, 9.0, 9.5], "r²SCAN+rVV10": [7.4, 8.2, 8.9], "optB88-vdW": [8.5, 9.2, 9.7], "RPBE": [7.0, 7.9, 8.6], "range": [1.5, 1.3, 1.1], "range_without_RPBE": [1.1, 1.0, 0.8]}}}, "in_rev-vdW-DF2": {"apart": {"Al(acac)Cl*": "Al to 2 Al and 1 Cu; O to 1 Al (×2); C to 1 Al", "AlCl*": "Al to 5 Al and 1 Cu", "acac*": "O to 1 Al (×2)"}, "along_the_path": {"before": {"eV_against_the_top_on_the_structures_mesh": -0.24, "parting_Al1–O7_Å": 1.82, "bonded": "Al to 3 Al and 1 Cu; O to 1 Al"}, "top": {"eV_against_the_top_on_the_structures_mesh": 0.0, "parting_Al1–O7_Å": 2.42, "bonded": "Al to 4 Al and 1 Cu; O to 1 Al (×2)"}, "after": {"eV_against_the_top_on_the_structures_mesh": -0.6, "parting_Al1–O7_Å": 4.09, "bonded": "Al to 4 Al and 1 Cu; O to 1 Al (×2)"}}, "at_the_top": {"bonds_to_the_slab_Å": {"Al1–Cu(s)": [2.51], "Al1–Al(s)": [2.73, 2.82, 2.91, 3.12], "O7–Al(s)": [1.91], "O15–Al(s)": [1.79]}, "own_bonds_Å": {"C2–C6": 1.49, "C6–O7": 1.31, "C6–C8": 1.4, "C8–C10": 1.41, "C10–C11": 1.5, "C10–O15": 1.29, "Al1–Cl16": 2.16}, "bader_charge_e": -0.77, "bader_charges_e": {"Al1": 1.15, "C2": 0.0, "C6": 0.69, "O7": -1.39, "C8": -0.02, "C10": 0.73, "C11": 0.01, "O15": -1.36, "Cl16": -0.82}, "work_function_eV": {"clean": 4.6, "with_it": 4.13}, "d_band_centre_of_the_bonded_atoms_when_clean_eV": -3.3, "largest_move_of_a_slab_atom_Å": 0.42, "wavenumbers_cm-1": "95i 40 47 59 65 96 104 123 126 132 145 177 185 192 214 245 371 410 462 497 523 611 630 807 914 939 995 1006 1011 1020 1186 1247 1326 1340 1344 1400 1408 1416 1428 1465 1523 2907 2913 2967 2986 3047 3057 3110", "structure_Å": "Al1 0.00 0.00 1.21; C2 0.11 -3.27 3.32; H3 -0.53 -3.82 2.61; H4 0.33 -3.90 4.19; H5 -0.47 -2.39 3.65; C6 1.34 -2.80 2.62; O7 1.15 -2.10 1.53; C8 2.61 -3.06 3.14; H9 2.63 -3.66 4.05; C10 3.86 -2.59 2.70; C11 5.10 -2.94 3.46; H12 4.88 -3.46 4.40; H13 5.68 -2.02 3.66; H14 5.73 -3.58 2.82; O15 4.06 -1.85 1.65; Cl16 -0.14 0.41 3.33; Al(s) -0.01 0.24 -1.90; Al(s) 1.03 -2.20 -0.38; Cu(s) 1.97 0.24 -0.33; Al(s) 0.75 2.40 -0.07; Al(s) -2.07 -1.29 -0.01; Al(s) 3.75 -1.38 -0.05"}}, "run_times": ["a search for a fragment's poses with the learned potential PET-MAD (88 atoms): 960 s on 16 vCPUs (AMD EPYC).", "a search for a step's saddles with the learned potential PET-MAD (88 atoms): 1,964 s on 16 vCPUs (AMD EPYC).", "rev-vdW-DF2 search for a saddle and its ends in our DFT code, with the learned potential PET-MAD choosing the steps, 2 runs (88 atoms): 1,241 to 1,878 s each on 16 vCPUs (Intel Xeon).", "rev-vdW-DF2 relaxation of a slab in our DFT code (72 atoms): 53 s on 16 vCPUs (Intel Xeon).", "rev-vdW-DF2 single point on a slab in our DFT code, with a search for lower electronic states, 3 runs (72 to 88 atoms): 18 to 449 s each on 16 vCPUs (AMD EPYC, Intel Xeon).", "r²SCAN+rVV10 single point on a slab in our DFT code, with a search for lower electronic states, 2 runs (72 to 88 atoms): 322 to 365 s each on 16 vCPUs (Intel Xeon).", "optB88-vdW single point on a slab in our DFT code, with a search for lower electronic states, 2 runs (72 to 88 atoms): 32 to 112 s each on 16 vCPUs (Intel Xeon).", "RPBE single point on a slab in our DFT code, with a search for lower electronic states, 2 runs (72 to 88 atoms): 27 to 119 s each on 16 vCPUs (AMD EPYC, Intel Xeon).", "searches for saddles and their ends with a learned potential, and not DFT (88 atoms): 10 s on one shared H100.", "rev-vdW-DF2 force constants of an adsorbate by finite differences in our DFT code, 3 runs (88 atoms): 307 to 837 s each on 16 vCPUs (AMD EPYC, Intel Xeon)."]}